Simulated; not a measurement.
{"material": "amorphous Sn₀.₇Si₀.₃O₂ on GaN", "family": "amorphous insulators on GaN and silicon carbide", "design": {"channel": "GaN", "host": "Sn", "guest": "Si", "share": 0.3, "nitrogen": 0}, "what": "one periodic stack of amorphous Sn₀.₇Si₀.₃O₂ and GaN(0001), with two interfaces", "formula": "Ga120Sn28H18N120O89Si12", "method": "Quenched from the melt with the learned potential PET-MAD, and partly relaxed in r²SCAN with the channel's inner planes held. The barriers use this stack's line-up, HSE06 edges for the channel, and dielectric-dependent PBE0 edges for the vibrating glass. The channel is two mirrored halves, whose backs are capped with hydrogen and face each other across a gap.", "check_against_measurements": {"summary": "Barriers for holes were compared with 18 photoemission values from three groups, mostly of simple oxides on GaN. A change of insulator within one group's values was 0.63 eV off, against 1.03 eV for predicting no change, but among the metal oxides alone it was hardly better than predicting no change. Barriers for electrons failed the same check (1.6 eV off, no better than no change), and oxynitrides, the interface's own dipole and the other properties are unchecked.", "properties": {"barrier for holes": {"bar": "missed, with an error in a change of 0.63 eV, where 0.5 was allowed and predicting no change gives 1.03", "least_change_taken_as_resolved": "0.65 eV"}}, "failed": {"barrier for electrons": "an error in a change of 1.63 eV, against a bar of 0.50 and 1.60 for predicting no change"}}, "known_limit": "Against 12 measured cases on GaN and SiC, ten of this method's conduction edges were within about 0.8 eV, as often high as low. MgO's was about 3 eV too low, and that of an oxide of Al and Ti 1.5 eV too high. So a change in the barrier for electrons between insulators was no better than predicting none.", "caveats": ["By our own rule, a cell is partly crystallised if its cations' strongest Bragg peak is over half a perfect crystal's. Glassy ones have 0.15 to 0.4 of it, and some lie between.", "The hybrid's gaps of these glasses can miss those of real films by about 2 eV either way. Silica's is 9.9 eV against a measured 8.9 (Afanas'ev and Stesmans, 2000), and MgO's barriers on GaN are 2.3 eV for holes and 0.1 for electrons, against a measured 1.2 and 2.8 (Supardan and colleagues, 2019)."], "quench_ps": 13.8, "partly_crystallised": false, "strongest_bragg_peak_of_the_cations": 0.271, "barriers_ev": {"electrons": -0.164, "holes": 1.409}, "r2scan_gap_at_one_k_point_ev": 1.851, "largest_force_left_ev_angstrom": 0.055, "structure_from_learned_potential": {"lattice_angstrom": [[9.567, 5.524, 0.0], [-9.567, 5.524, 0.0], [0.0, 0.0, 48.002]], "sites_fractional": [["Ga", 0.996, 0.5019, 0.5848], ["Ga", 0.163, 0.8316, 0.5842], ["Ga", 0.9976, 0.0027, 0.5862], ["Ga", 0.1636, 0.3325, 0.582], ["Ga", 0.3308, 0.6675, 0.5823], ["Ga", 0.33, 0.1661, 0.5849], ["Ga", 0.4989, 0.4987, 0.5817], ["Ga", 0.6646, 0.834, 0.5844], ["Ga", 0.495, 0.9995, 0.5873], ["Ga", 0.6661, 0.3326, 0.5844], ["Ga", 0.8326, 0.6689, 0.5837], ["Ga", 0.8322, 0.1676, 0.5861], ["N", 0.163, 0.6639, 0.5701], ["N", 0.3303, 0.9989, 0.5718], ["N", 0.1623, 0.1649, 0.5707], ["N", 0.3321, 0.4999, 0.57], ["N", 0.4986, 0.836, 0.5715], ["N", 0.4997, 0.3308, 0.5705], ["N", 0.665, 0.6679, 0.5702], ["N", 0.831, 0.0018, 0.5717], ["N", 0.6639, 0.1644, 0.5724], ["N", 0.8313, 0.5014, 0.571], ["N", 0.9971, 0.8373, 0.5712], ["N", 0.996, 0.3338, 0.571], ["Ga", 0.1656, 0.666, 0.5301], ["Ga", 0.3333, 0.9997, 0.5311], ["Ga", 0.1658, 0.1655, 0.5305], ["Ga", 0.3331, 0.5, 0.5297], ["Ga", 0.5004, 0.8346, 0.5308], ["Ga", 0.5, 0.3323, 0.5303], ["Ga", 0.6669, 0.6674, 0.5301], ["Ga", 0.8336, 0.0007, 0.5311], ["Ga", 0.6662, 0.1658, 0.5314], ["Ga", 0.8334, 0.5002, 0.5305], ["Ga", 0.9997, 0.8345, 0.5308], ["Ga", 0.9988, 0.3332, 0.5306], ["N", 0.0, 0.5, 0.5171], ["N", 0.1667, 0.8333, 0.5171], ["N", 0.0, 0.0, 0.5171], ["N", 0.1667, 0.3333, 0.5171], ["N", 0.3333, 0.6667, 0.5171], ["N", 0.3333, 0.1667, 0.5171], ["N", 0.5, 0.5, 0.5171], ["N", 0.6667, 0.8333, 0.5171], ["N", 0.5, 0.0, 0.5171], ["N", 0.6667, 0.3333, 0.5171], ["N", 0.8333, 0.6667, 0.5171], ["N", 0.8333, 0.1667, 0.5171], ["Ga", 0.0, 0.5, 0.4763], ["Ga", 0.1667, 0.8333, 0.4763], ["Ga", 0.0, 0.0, 0.4763], ["Ga", 0.1667, 0.3333, 0.4763], ["Ga", 0.3333, 0.6667, 0.4763], ["Ga", 0.3333, 0.1667, 0.4763], ["Ga", 0.5, 0.5, 0.4763], ["Ga", 0.6667, 0.8333, 0.4763], ["Ga", 0.5, 0.0, 0.4763], ["Ga", 0.6667, 0.3333, 0.4763], ["Ga", 0.8333, 0.6667, 0.4763], ["Ga", 0.8333, 0.1667, 0.4763], ["N", 0.1667, 0.6667, 0.463], ["N", 0.3333, 1.0, 0.463], ["N", 0.1667, 0.1667, 0.463], ["N", 0.3333, 0.5, 0.463], ["N", 0.5, 0.8333, 0.463], ["N", 0.5, 0.3333, 0.463], ["N", 0.6667, 0.6667, 0.463], ["N", 0.8333, 1.0, 0.463], ["N", 0.6667, 0.1667, 0.463], ["N", 0.8333, 0.5, 0.463], ["N", 0.0, 0.8333, 0.463], ["N", 1.0, 0.3333, 0.463], ["Ga", 0.1667, 0.6667, 0.4222], ["Ga", 0.3333, 1.0, 0.4222], ["Ga", 0.1667, 0.1667, 0.4222], ["Ga", 0.3333, 0.5, 0.4222], ["Ga", 0.5, 0.8333, 0.4222], ["Ga", 0.5, 0.3333, 0.4222], ["Ga", 0.6667, 0.6667, 0.4222], ["Ga", 0.8333, 1.0, 0.4222], ["Ga", 0.6667, 0.1667, 0.4222], ["Ga", 0.8333, 0.5, 0.4222], ["Ga", 0.0, 0.8333, 0.4222], ["Ga", 1.0, 0.3333, 0.4222], ["N", 0.0, 0.5, 0.4089], ["N", 0.1667, 0.8333, 0.4089], ["N", 0.0, 0.0, 0.4089], ["N", 0.1667, 0.3333, 0.4089], ["N", 0.3333, 0.6667, 0.4089], ["N", 0.3333, 0.1667, 0.4089], ["N", 0.5, 0.5, 0.4089], ["N", 0.6667, 0.8333, 0.4089], ["N", 0.5, 0.0, 0.4089], ["N", 0.6667, 0.3333, 0.4089], ["N", 0.8333, 0.6667, 0.4089], ["N", 0.8333, 0.1667, 0.4089], ["Ga", 0.0, 0.5, 0.3681], ["Ga", 0.1667, 0.8333, 0.3681], ["Ga", 0.0, 0.0, 0.3681], ["Ga", 0.1667, 0.3333, 0.3681], ["Ga", 0.3333, 0.6667, 0.3681], ["Ga", 0.3333, 0.1667, 0.3681], ["Ga", 0.5, 0.5, 0.3681], ["Ga", 0.6667, 0.8333, 0.3681], ["Ga", 0.5, 0.0, 0.3681], ["Ga", 0.6667, 0.3333, 0.3681], ["Ga", 0.8333, 0.6667, 0.3681], ["Ga", 0.8333, 0.1667, 0.3681], ["N", 0.1667, 0.6667, 0.3548], ["N", 0.3333, 1.0, 0.3548], ["N", 0.1667, 0.1667, 0.3548], ["N", 0.3333, 0.5, 0.3548], ["N", 0.5, 0.8333, 0.3548], ["N", 0.5, 0.3333, 0.3548], ["N", 0.6667, 0.6667, 0.3548], ["N", 0.8333, 1.0, 0.3548], ["N", 0.6667, 0.1667, 0.3548], ["N", 0.8333, 0.5, 0.3548], ["N", 0.0, 0.8333, 0.3548], ["N", 1.0, 0.3333, 0.3548], ["H", 0.3333, 1.0, 0.3335], ["H", 0.1667, 0.1667, 0.3335], ["H", 0.3333, 0.5, 0.3335], ["H", 0.5, 0.8333, 0.3335], ["H", 0.6667, 0.6667, 0.3335], ["H", 0.6667, 0.1667, 0.3335], ["H", 0.8333, 0.5, 0.3335], ["H", 0.0, 0.8333, 0.3335], ["H", 1.0, 0.3333, 0.3335], ["Ga", 0.0044, 0.5075, 0.9961], ["Ga", 0.1731, 0.8352, 0.0003], ["Ga", 0.9981, 0.9938, 0.9971], ["Ga", 0.1644, 0.3311, 0.006], ["Ga", 0.3329, 0.668, 0.0004], ["Ga", 0.3384, 0.167, 0.002], ["Ga", 0.5007, 0.4949, 0.0027], ["Ga", 0.6636, 0.8274, 0.0031], ["Ga", 0.5024, 0.0019, 0.0018], ["Ga", 0.6707, 0.3317, 0.9987], ["Ga", 0.8305, 0.6652, 0.9988], ["Ga", 0.8304, 0.1575, 0.9982], ["N", 0.1673, 0.6671, 0.0136], ["N", 0.3353, 0.9999, 0.0152], ["N", 0.1634, 0.163, 0.013], ["N", 0.3316, 0.4987, 0.0135], ["N", 0.4987, 0.8313, 0.0148], ["N", 0.5044, 0.3303, 0.0143], ["N", 0.6665, 0.663, 0.0156], ["N", 0.8352, 0.9936, 0.0135], ["N", 0.6734, 0.1683, 0.0138], ["N", 0.8367, 0.5017, 0.0119], ["N", 0.0015, 0.8308, 0.0122], ["N", 0.997, 0.3334, 0.0112], ["Ga", 0.1661, 0.6666, 0.0538], ["Ga", 0.3335, 0.9992, 0.0548], ["Ga", 0.1655, 0.1642, 0.0544], ["Ga", 0.3344, 0.5016, 0.0548], ["Ga", 0.4997, 0.8332, 0.0547], ["Ga", 0.5016, 0.3327, 0.0544], ["Ga", 0.6678, 0.6666, 0.055], ["Ga", 0.8344, 0.9995, 0.0539], ["Ga", 0.6679, 0.1674, 0.0539], ["Ga", 0.834, 0.5007, 0.0528], ["Ga", 0.9998, 0.8326, 0.0531], ["Ga", 0.9973, 0.3339, 0.0535], ["N", 0.0, 0.5, 0.0674], ["N", 0.1667, 0.8333, 0.0674], ["N", 0.0, 0.0, 0.0674], ["N", 0.1667, 0.3333, 0.0674], ["N", 0.3333, 0.6667, 0.0674], ["N", 0.3333, 0.1667, 0.0674], ["N", 0.5, 0.5, 0.0674], ["N", 0.6667, 0.8333, 0.0674], ["N", 0.5, 0.0, 0.0674], ["N", 0.6667, 0.3333, 0.0674], ["N", 0.8333, 0.6667, 0.0674], ["N", 0.8333, 0.1667, 0.0674], ["Ga", 0.0, 0.5, 0.1082], ["Ga", 0.1667, 0.8333, 0.1082], ["Ga", 0.0, 0.0, 0.1082], ["Ga", 0.1667, 0.3333, 0.1082], ["Ga", 0.3333, 0.6667, 0.1082], ["Ga", 0.3333, 0.1667, 0.1082], ["Ga", 0.5, 0.5, 0.1082], ["Ga", 0.6667, 0.8333, 0.1082], ["Ga", 0.5, 0.0, 0.1082], ["Ga", 0.6667, 0.3333, 0.1082], ["Ga", 0.8333, 0.6667, 0.1082], ["Ga", 0.8333, 0.1667, 0.1082], ["N", 0.1667, 0.6667, 0.1215], ["N", 0.3333, 1.0, 0.1215], ["N", 0.1667, 0.1667, 0.1215], ["N", 0.3333, 0.5, 0.1215], ["N", 0.5, 0.8333, 0.1215], ["N", 0.5, 0.3333, 0.1215], ["N", 0.6667, 0.6667, 0.1215], ["N", 0.8333, 1.0, 0.1215], ["N", 0.6667, 0.1667, 0.1215], ["N", 0.8333, 0.5, 0.1215], ["N", 0.0, 0.8333, 0.1215], ["N", 1.0, 0.3333, 0.1215], ["Ga", 0.1667, 0.6667, 0.1623], ["Ga", 0.3333, 1.0, 0.1623], ["Ga", 0.1667, 0.1667, 0.1623], ["Ga", 0.3333, 0.5, 0.1623], ["Ga", 0.5, 0.8333, 0.1623], ["Ga", 0.5, 0.3333, 0.1623], ["Ga", 0.6667, 0.6667, 0.1623], ["Ga", 0.8333, 1.0, 0.1623], ["Ga", 0.6667, 0.1667, 0.1623], ["Ga", 0.8333, 0.5, 0.1623], ["Ga", 0.0, 0.8333, 0.1623], ["Ga", 1.0, 0.3333, 0.1623], ["N", 0.0, 0.5, 0.1757], ["N", 0.1667, 0.8333, 0.1757], ["N", 0.0, 0.0, 0.1757], ["N", 0.1667, 0.3333, 0.1757], ["N", 0.3333, 0.6667, 0.1757], ["N", 0.3333, 0.1667, 0.1757], ["N", 0.5, 0.5, 0.1757], ["N", 0.6667, 0.8333, 0.1757], ["N", 0.5, 0.0, 0.1757], ["N", 0.6667, 0.3333, 0.1757], ["N", 0.8333, 0.6667, 0.1757], ["N", 0.8333, 0.1667, 0.1757], ["Ga", 0.0, 0.5, 0.2164], ["Ga", 0.1667, 0.8333, 0.2164], ["Ga", 0.0, 0.0, 0.2164], ["Ga", 0.1667, 0.3333, 0.2164], ["Ga", 0.3333, 0.6667, 0.2164], ["Ga", 0.3333, 0.1667, 0.2164], ["Ga", 0.5, 0.5, 0.2164], ["Ga", 0.6667, 0.8333, 0.2164], ["Ga", 0.5, 0.0, 0.2164], ["Ga", 0.6667, 0.3333, 0.2164], ["Ga", 0.8333, 0.6667, 0.2164], ["Ga", 0.8333, 0.1667, 0.2164], ["N", 0.1667, 0.6667, 0.2298], ["N", 0.3333, 1.0, 0.2298], ["N", 0.1667, 0.1667, 0.2298], ["N", 0.3333, 0.5, 0.2298], ["N", 0.5, 0.8333, 0.2298], ["N", 0.5, 0.3333, 0.2298], ["N", 0.6667, 0.6667, 0.2298], ["N", 0.8333, 1.0, 0.2298], ["N", 0.6667, 0.1667, 0.2298], ["N", 0.8333, 0.5, 0.2298], ["N", 0.0, 0.8333, 0.2298], ["N", 1.0, 0.3333, 0.2298], ["H", 0.3333, 1.0, 0.251], ["H", 0.1667, 0.1667, 0.251], ["H", 0.3333, 0.5, 0.251], ["H", 0.5, 0.8333, 0.251], ["H", 0.6667, 0.6667, 0.251], ["H", 0.6667, 0.1667, 0.251], ["H", 0.8333, 0.5, 0.251], ["H", 0.0, 0.8333, 0.251], ["H", 1.0, 0.3333, 0.251], ["O", 0.2933, 0.9375, 0.6665], ["O", 0.2089, 0.3393, 0.8435], ["O", 0.7512, 0.4334, 0.6741], ["O", 0.6199, 0.7802, 0.9653], ["Si", 0.6635, 0.6645, 0.8899], ["O", 0.4779, 0.9894, 0.7385], ["O", 0.1801, 0.979, 0.8128], ["O", 0.6481, 0.6607, 0.6637], ["O", 0.9502, 0.7725, 0.6726], ["O", 0.5926, 0.2187, 0.8479], ["O", 0.9223, 0.0716, 0.9119], ["Sn", 0.4095, 0.1185, 0.7494], ["Sn", 0.0269, 0.9088, 0.8392], ["O", 0.5986, 0.6445, 0.9209], ["Sn", 0.58, 0.3581, 0.7023], ["O", 0.4851, 0.3577, 0.6672], ["Si", 0.8114, 0.098, 0.9315], ["Sn", 0.9537, 0.1416, 0.6558], ["O", 0.5393, 0.1045, 0.6778], ["Si", 0.7158, 0.3141, 0.9296], ["O", 0.1227, 0.4874, 0.7587], ["Sn", 0.1634, 0.5035, 0.6424], ["O", 0.267, 0.7321, 0.7256], ["O", 0.6687, 0.9639, 0.9209], ["Si", 0.2102, 0.0153, 0.9504], ["O", 0.9859, 0.4784, 0.6235], ["O", 0.5553, 0.0201, 0.8138], ["O", 0.6274, 0.5394, 0.7166], ["O", 0.7893, 0.464, 0.9118], ["O", 0.3366, 0.5081, 0.66], ["O", 0.3623, 0.7866, 0.7834], ["O", 0.5891, 0.5036, 0.7701], ["O", 0.81, 0.6616, 0.6221], ["O", 0.8354, 0.7371, 0.8949], ["O", 0.3265, 0.1543, 0.9648], ["O", 0.3313, 0.6906, 0.9623], ["O", 0.3274, 0.6628, 0.6209], ["Sn", 0.504, 0.854, 0.9438], ["Sn", 0.6423, 0.3599, 0.8765], ["O", 0.3663, 0.7889, 0.9127], ["O", 0.4978, 0.2345, 0.7817], ["Sn", 0.0716, 0.8695, 0.7801], ["O", 0.4763, 0.763, 0.8292], ["O", 0.9528, 0.2283, 0.7895], ["Si", 0.5688, 0.3928, 0.794], ["O", 0.6352, 0.8962, 0.7198], ["O", 0.4721, 0.9603, 0.867], ["O", 0.6872, 0.3498, 0.6231], ["Sn", 0.1523, 0.4681, 0.8631], ["Sn", 0.947, 0.617, 0.8895], ["O", 0.8509, 0.9659, 0.6756], ["O", 0.1972, 0.0315, 0.9175], ["O", 0.5752, 0.2372, 0.9101], ["O", 0.0318, 0.1726, 0.7323], ["O", 0.8606, 0.1091, 0.9635], ["Sn", 0.649, 0.0871, 0.71], ["Sn", 0.195, 0.5954, 0.7933], ["Si", 0.6147, 0.6108, 0.745], ["Sn", 0.9895, 0.9181, 0.9144], ["Si", 0.5104, 0.8641, 0.8034], ["Sn", 0.8195, 0.3197, 0.6511], ["O", 0.8378, 0.1773, 0.625], ["O", 0.011, 0.992, 0.874], ["O", 0.9634, 0.9977, 0.776], ["Si", 0.0263, 0.1383, 0.7969], ["O", 0.1616, 0.1991, 0.6714], ["O", 0.6972, 0.3348, 0.9618], ["O", 0.7917, 0.6831, 0.9619], ["Si", 0.4482, 0.9697, 0.6575], ["O", 0.9719, 0.0012, 0.6249], ["O", 0.7246, 0.445, 0.8065], ["O", 0.7935, 0.1708, 0.6797], ["O", 0.4522, 0.3873, 0.8163], ["Si", 0.5928, 0.0732, 0.8464], ["Sn", 0.9111, 0.5861, 0.8213], ["Sn", 0.2058, 0.2593, 0.7115], ["O", 0.3115, 0.5116, 0.8009], ["O", 0.0445, 0.9796, 0.9594], ["Sn", 0.4626, 0.7806, 0.8711], ["O", 0.1948, 0.2331, 0.7948], ["Sn", 0.1147, 0.7792, 0.6585], ["O", 0.7772, 0.1236, 0.7452], ["O", 0.0341, 0.5408, 0.9591], ["O", 0.136, 0.6189, 0.6732], ["O", 0.4946, 0.4864, 0.6203], ["Sn", 0.319, 0.3216, 0.6432], ["O", 0.4736, 0.8409, 0.6677], ["O", 0.6062, 0.5172, 0.8741], ["O", 0.6633, 0.8237, 0.6229], ["O", 0.7363, 0.0743, 0.8549], ["O", 0.2497, 0.4506, 0.7119], ["O", 0.988, 0.3045, 0.8773], ["O", 0.9398, 0.4044, 0.7195], ["O", 0.0186, 0.3461, 0.6651], ["Sn", 0.1385, 0.5442, 0.7136], ["O", 0.5307, 0.0137, 0.9651], ["Sn", 0.4501, 0.7932, 0.7424], ["O", 0.6156, 0.8748, 0.7782], ["Sn", 0.8348, 0.8249, 0.6486], ["O", 0.5119, 0.5008, 0.9654], ["O", 0.9695, 0.0626, 0.8278], ["Sn", 0.7825, 0.9426, 0.7519], ["O", 0.165, 0.336, 0.6207], ["O", 0.1109, 0.768, 0.6187], ["O", 0.0254, 0.738, 0.8539], ["O", 0.3722, 0.2406, 0.7213], ["O", 0.2133, 0.8731, 0.9617], ["Si", 0.2972, 0.372, 0.8147], ["Sn", 0.9627, 0.2951, 0.7501], ["O", 0.4853, 0.0004, 0.6248], ["Sn", 0.4974, 0.6982, 0.6476], ["O", 0.0475, 0.7583, 0.919], ["Sn", 0.9205, 0.1136, 0.867], ["O", 0.6135, 0.2424, 0.7279], ["O", 0.1019, 0.5736, 0.8958], ["O", 0.8102, 0.2403, 0.9245], ["O", 0.8357, 0.4819, 0.8585], ["O", 0.6424, 0.7814, 0.8747], ["O", 0.4817, 0.6344, 0.7446], ["O", 0.3431, 0.5811, 0.8755], ["O", 0.7662, 0.7575, 0.7491], ["O", 0.2041, 0.9771, 0.7507], ["Si", 0.6345, 0.6442, 0.9531], ["O", 0.903, 0.7676, 0.8091], ["Sn", 0.6579, 0.4974, 0.644], ["Sn", 0.1768, 0.6841, 0.934], ["O", 0.3176, 0.171, 0.6221], ["O", 0.0557, 0.6746, 0.7879], ["O", 0.081, 0.5342, 0.829]]}, "structure_after_r2scan": {"lattice_angstrom": [[9.567, 5.524, 0.0], [-9.567, 5.524, 0.0], [0.0, 0.0, 48.002]], "sites_fractional": [["Ga", 0.9981, 0.5016, 0.5844], ["Ga", 0.1649, 0.8315, 0.584], ["Ga", 0.9993, 0.0026, 0.5861], ["Ga", 0.1658, 0.3328, 0.5818], ["Ga", 0.3336, 0.6686, 0.5822], ["Ga", 0.332, 0.1663, 0.5849], ["Ga", 0.5009, 0.4992, 0.5817], ["Ga", 0.6667, 0.8342, 0.5844], ["Ga", 0.4977, 0.0004, 0.5874], ["Ga", 0.6678, 0.3326, 0.5841], ["Ga", 0.8345, 0.6688, 0.5836], ["Ga", 0.8342, 0.1673, 0.5856], ["N", 0.1653, 0.664, 0.5701], ["N", 0.3328, 0.9993, 0.572], ["N", 0.1641, 0.1649, 0.5708], ["N", 0.3343, 0.5006, 0.57], ["N", 0.5012, 0.8371, 0.5716], ["N", 0.5014, 0.3314, 0.5706], ["N", 0.667, 0.6682, 0.5703], ["N", 0.8329, 0.0015, 0.5717], ["N", 0.666, 0.1649, 0.5723], ["N", 0.8333, 0.5016, 0.5709], ["N", 0.9991, 0.8372, 0.5714], ["N", 0.9982, 0.3338, 0.5708], ["Ga", 0.166, 0.666, 0.5301], ["Ga", 0.3338, 0.9999, 0.5312], ["Ga", 0.166, 0.1655, 0.5304], ["Ga", 0.3334, 0.5002, 0.5297], ["Ga", 0.5008, 0.8349, 0.5308], ["Ga", 0.5002, 0.3324, 0.5302], ["Ga", 0.6671, 0.6674, 0.5301], ["Ga", 0.8338, 0.0006, 0.531], ["Ga", 0.6664, 0.1658, 0.5312], ["Ga", 0.8335, 0.5003, 0.5304], ["Ga", 1.0, 0.8345, 0.5307], ["Ga", 0.9991, 0.3333, 0.5304], ["N", 0.0, 0.5, 0.5171], ["N", 0.1667, 0.8333, 0.5171], ["N", 0.0, 0.0, 0.5171], ["N", 0.1667, 0.3333, 0.5171], ["N", 0.3333, 0.6667, 0.5171], ["N", 0.3333, 0.1667, 0.5171], ["N", 0.5, 0.5, 0.5171], ["N", 0.6667, 0.8333, 0.5171], ["N", 0.5, 0.0, 0.5171], ["N", 0.6667, 0.3333, 0.5171], ["N", 0.8333, 0.6667, 0.5171], ["N", 0.8333, 0.1667, 0.5171], ["Ga", 0.0, 0.5, 0.4763], ["Ga", 0.1667, 0.8333, 0.4763], ["Ga", 0.0, 0.0, 0.4763], ["Ga", 0.1667, 0.3333, 0.4763], ["Ga", 0.3333, 0.6667, 0.4763], ["Ga", 0.3333, 0.1667, 0.4763], ["Ga", 0.5, 0.5, 0.4763], ["Ga", 0.6667, 0.8333, 0.4763], ["Ga", 0.5, 0.0, 0.4763], ["Ga", 0.6667, 0.3333, 0.4763], ["Ga", 0.8333, 0.6667, 0.4763], ["Ga", 0.8333, 0.1667, 0.4763], ["N", 0.1667, 0.6667, 0.463], ["N", 0.3333, 1.0, 0.463], ["N", 0.1667, 0.1667, 0.463], ["N", 0.3333, 0.5, 0.463], ["N", 0.5, 0.8333, 0.463], ["N", 0.5, 0.3333, 0.463], ["N", 0.6667, 0.6667, 0.463], ["N", 0.8333, 1.0, 0.463], ["N", 0.6667, 0.1667, 0.463], ["N", 0.8333, 0.5, 0.463], ["N", 0.0, 0.8333, 0.463], ["N", 1.0, 0.3333, 0.463], ["Ga", 0.1667, 0.6667, 0.4222], ["Ga", 0.3333, 1.0, 0.4222], ["Ga", 0.1667, 0.1667, 0.4222], ["Ga", 0.3333, 0.5, 0.4222], ["Ga", 0.5, 0.8333, 0.4222], ["Ga", 0.5, 0.3333, 0.4222], ["Ga", 0.6667, 0.6667, 0.4222], ["Ga", 0.8333, 1.0, 0.4222], ["Ga", 0.6667, 0.1667, 0.4222], ["Ga", 0.8333, 0.5, 0.4222], ["Ga", 0.0, 0.8333, 0.4222], ["Ga", 1.0, 0.3333, 0.4222], ["N", 0.0, 0.5, 0.4089], ["N", 0.1667, 0.8333, 0.4089], ["N", 0.0, 0.0, 0.4089], ["N", 0.1667, 0.3333, 0.4089], ["N", 0.3333, 0.6667, 0.4089], ["N", 0.3333, 0.1667, 0.4089], ["N", 0.5, 0.5, 0.4089], ["N", 0.6667, 0.8333, 0.4089], ["N", 0.5, 0.0, 0.4089], ["N", 0.6667, 0.3333, 0.4089], ["N", 0.8333, 0.6667, 0.4089], ["N", 0.8333, 0.1667, 0.4089], ["Ga", 0.0, 0.5, 0.3681], ["Ga", 0.1667, 0.8333, 0.3681], ["Ga", 0.0, 0.0, 0.3681], ["Ga", 0.1667, 0.3333, 0.3681], ["Ga", 0.3333, 0.6667, 0.3681], ["Ga", 0.3333, 0.1667, 0.3681], ["Ga", 0.5, 0.5, 0.3681], ["Ga", 0.6667, 0.8333, 0.3681], ["Ga", 0.5, 0.0, 0.3681], ["Ga", 0.6667, 0.3333, 0.3681], ["Ga", 0.8333, 0.6667, 0.3681], ["Ga", 0.8333, 0.1667, 0.3681], ["N", 0.1667, 0.6667, 0.3548], ["N", 0.3333, 1.0, 0.3548], ["N", 0.1667, 0.1667, 0.3548], ["N", 0.3333, 0.5, 0.3548], ["N", 0.5, 0.8333, 0.3548], ["N", 0.5, 0.3333, 0.3548], ["N", 0.6667, 0.6667, 0.3548], ["N", 0.8333, 1.0, 0.3548], ["N", 0.6667, 0.1667, 0.3548], ["N", 0.8333, 0.5, 0.3548], ["N", 0.0, 0.8333, 0.3548], ["N", 1.0, 0.3333, 0.3548], ["H", 0.3333, 1.0, 0.3335], ["H", 0.1667, 0.1667, 0.3335], ["H", 0.3333, 0.5, 0.3335], ["H", 0.5, 0.8333, 0.3335], ["H", 0.6667, 0.6667, 0.3335], ["H", 0.6667, 0.1667, 0.3335], ["H", 0.8333, 0.5, 0.3335], ["H", 0.0, 0.8333, 0.3335], ["H", 1.0, 0.3333, 0.3335], ["Ga", 0.0038, 0.5096, 0.9962], ["Ga", 0.1725, 0.837, 0.0004], ["Ga", 0.9983, 0.9955, 0.9977], ["Ga", 0.1643, 0.3326, 0.0058], ["Ga", 0.3322, 0.6694, 0.0003], ["Ga", 0.3381, 0.1686, 0.0019], ["Ga", 0.5004, 0.4965, 0.0023], ["Ga", 0.663, 0.8293, 0.0029], ["Ga", 0.5019, 0.0038, 0.0017], ["Ga", 0.6705, 0.3331, 0.9983], ["Ga", 0.8297, 0.6673, 0.9982], ["Ga", 0.8303, 0.1594, 0.9983], ["N", 0.1672, 0.669, 0.0136], ["N", 0.3349, 0.0015, 0.0151], ["N", 0.1635, 0.1646, 0.0132], ["N", 0.3318, 0.5005, 0.0133], ["N", 0.4984, 0.833, 0.0146], ["N", 0.5045, 0.3323, 0.014], ["N", 0.6663, 0.665, 0.0153], ["N", 0.835, 0.9956, 0.0132], ["N", 0.6728, 0.1698, 0.0136], ["N", 0.8357, 0.5034, 0.0116], ["N", 0.0007, 0.8317, 0.0122], ["N", 0.9968, 0.335, 0.0111], ["Ga", 0.1661, 0.6669, 0.0538], ["Ga", 0.3335, 0.9994, 0.0548], ["Ga", 0.1656, 0.1645, 0.0545], ["Ga", 0.3345, 0.5018, 0.0547], ["Ga", 0.4996, 0.8335, 0.0546], ["Ga", 0.5017, 0.333, 0.0543], ["Ga", 0.6678, 0.6668, 0.0548], ["Ga", 0.8342, 0.9997, 0.0538], ["Ga", 0.6677, 0.1677, 0.0538], ["Ga", 0.8337, 0.501, 0.0527], ["Ga", 0.9995, 0.8324, 0.0532], ["Ga", 0.9971, 0.334, 0.0535], ["N", 0.0, 0.5, 0.0674], ["N", 0.1667, 0.8333, 0.0674], ["N", 0.0, 0.0, 0.0674], ["N", 0.1667, 0.3333, 0.0674], ["N", 0.3333, 0.6667, 0.0674], ["N", 0.3333, 0.1667, 0.0674], ["N", 0.5, 0.5, 0.0674], ["N", 0.6667, 0.8333, 0.0674], ["N", 0.5, 0.0, 0.0674], ["N", 0.6667, 0.3333, 0.0674], ["N", 0.8333, 0.6667, 0.0674], ["N", 0.8333, 0.1667, 0.0674], ["Ga", 0.0, 0.5, 0.1082], ["Ga", 0.1667, 0.8333, 0.1082], ["Ga", 0.0, 0.0, 0.1082], ["Ga", 0.1667, 0.3333, 0.1082], ["Ga", 0.3333, 0.6667, 0.1082], ["Ga", 0.3333, 0.1667, 0.1082], ["Ga", 0.5, 0.5, 0.1082], ["Ga", 0.6667, 0.8333, 0.1082], ["Ga", 0.5, 0.0, 0.1082], ["Ga", 0.6667, 0.3333, 0.1082], ["Ga", 0.8333, 0.6667, 0.1082], ["Ga", 0.8333, 0.1667, 0.1082], ["N", 0.1667, 0.6667, 0.1215], ["N", 0.3333, 1.0, 0.1215], ["N", 0.1667, 0.1667, 0.1215], ["N", 0.3333, 0.5, 0.1215], ["N", 0.5, 0.8333, 0.1215], ["N", 0.5, 0.3333, 0.1215], ["N", 0.6667, 0.6667, 0.1215], ["N", 0.8333, 1.0, 0.1215], ["N", 0.6667, 0.1667, 0.1215], ["N", 0.8333, 0.5, 0.1215], ["N", 0.0, 0.8333, 0.1215], ["N", 1.0, 0.3333, 0.1215], ["Ga", 0.1667, 0.6667, 0.1623], ["Ga", 0.3333, 1.0, 0.1623], ["Ga", 0.1667, 0.1667, 0.1623], ["Ga", 0.3333, 0.5, 0.1623], ["Ga", 0.5, 0.8333, 0.1623], ["Ga", 0.5, 0.3333, 0.1623], ["Ga", 0.6667, 0.6667, 0.1623], ["Ga", 0.8333, 1.0, 0.1623], ["Ga", 0.6667, 0.1667, 0.1623], ["Ga", 0.8333, 0.5, 0.1623], ["Ga", 0.0, 0.8333, 0.1623], ["Ga", 1.0, 0.3333, 0.1623], ["N", 0.0, 0.5, 0.1757], ["N", 0.1667, 0.8333, 0.1757], ["N", 0.0, 0.0, 0.1757], ["N", 0.1667, 0.3333, 0.1757], ["N", 0.3333, 0.6667, 0.1757], ["N", 0.3333, 0.1667, 0.1757], ["N", 0.5, 0.5, 0.1757], ["N", 0.6667, 0.8333, 0.1757], ["N", 0.5, 0.0, 0.1757], ["N", 0.6667, 0.3333, 0.1757], ["N", 0.8333, 0.6667, 0.1757], ["N", 0.8333, 0.1667, 0.1757], ["Ga", 0.0, 0.5, 0.2164], ["Ga", 0.1667, 0.8333, 0.2164], ["Ga", 0.0, 0.0, 0.2164], ["Ga", 0.1667, 0.3333, 0.2164], ["Ga", 0.3333, 0.6667, 0.2164], ["Ga", 0.3333, 0.1667, 0.2164], ["Ga", 0.5, 0.5, 0.2164], ["Ga", 0.6667, 0.8333, 0.2164], ["Ga", 0.5, 0.0, 0.2164], ["Ga", 0.6667, 0.3333, 0.2164], ["Ga", 0.8333, 0.6667, 0.2164], ["Ga", 0.8333, 0.1667, 0.2164], ["N", 0.1667, 0.6667, 0.2298], ["N", 0.3333, 1.0, 0.2298], ["N", 0.1667, 0.1667, 0.2298], ["N", 0.3333, 0.5, 0.2298], ["N", 0.5, 0.8333, 0.2298], ["N", 0.5, 0.3333, 0.2298], ["N", 0.6667, 0.6667, 0.2298], ["N", 0.8333, 1.0, 0.2298], ["N", 0.6667, 0.1667, 0.2298], ["N", 0.8333, 0.5, 0.2298], ["N", 0.0, 0.8333, 0.2298], ["N", 1.0, 0.3333, 0.2298], ["H", 0.3333, 1.0, 0.251], ["H", 0.1667, 0.1667, 0.251], ["H", 0.3333, 0.5, 0.251], ["H", 0.5, 0.8333, 0.251], ["H", 0.6667, 0.6667, 0.251], ["H", 0.6667, 0.1667, 0.251], ["H", 0.8333, 0.5, 0.251], ["H", 0.0, 0.8333, 0.251], ["H", 1.0, 0.3333, 0.251], ["O", 0.3015, 0.9405, 0.6668], ["O", 0.2192, 0.3556, 0.8428], ["O", 0.7598, 0.436, 0.6737], ["O", 0.6182, 0.7838, 0.965], ["Si", 0.6608, 0.67, 0.8892], ["O", 0.4866, 0.9929, 0.7386], ["O", 0.1895, 0.9851, 0.8141], ["O", 0.6541, 0.6627, 0.6641], ["O", 0.9583, 0.7757, 0.6727], ["O", 0.595, 0.226, 0.8469], ["O", 0.9145, 0.0709, 0.9118], ["Sn", 0.4222, 0.1244, 0.7498], ["Sn", 0.0352, 0.9165, 0.8401], ["O", 0.5967, 0.6507, 0.9202], ["Sn", 0.5898, 0.358, 0.7018], ["O", 0.4922, 0.3611, 0.6674], ["Si", 0.8025, 0.0984, 0.9309], ["Sn", 0.959, 0.1431, 0.6555], ["O", 0.5446, 0.1086, 0.6787], ["Si", 0.7086, 0.3158, 0.9288], ["O", 0.1173, 0.4985, 0.7587], ["Sn", 0.1692, 0.5056, 0.6419], ["O", 0.2764, 0.7351, 0.7231], ["O", 0.6609, 0.9626, 0.9201], ["Si", 0.2066, 0.0184, 0.9504], ["O", 0.9905, 0.4796, 0.6232], ["O", 0.5552, 0.0231, 0.8131], ["O", 0.6427, 0.5397, 0.7168], ["O", 0.786, 0.467, 0.9115], ["O", 0.3416, 0.511, 0.6606], ["O", 0.3685, 0.7896, 0.7815], ["O", 0.5949, 0.5115, 0.77], ["O", 0.816, 0.6636, 0.6222], ["O", 0.8323, 0.741, 0.8944], ["O", 0.3239, 0.1568, 0.9647], ["O", 0.3277, 0.6907, 0.962], ["O", 0.3343, 0.6647, 0.6209], ["Sn", 0.4985, 0.855, 0.9436], ["Sn", 0.6408, 0.3662, 0.8756], ["O", 0.3608, 0.7981, 0.9127], ["O", 0.5074, 0.2434, 0.7817], ["Sn", 0.0809, 0.8793, 0.781], ["O", 0.4574, 0.763, 0.829], ["O", 0.9623, 0.2357, 0.7893], ["Si", 0.5767, 0.4021, 0.7939], ["O", 0.6432, 0.9004, 0.7197], ["O", 0.4764, 0.9702, 0.8667], ["O", 0.6912, 0.3509, 0.6229], ["Sn", 0.1557, 0.4745, 0.8636], ["Sn", 0.945, 0.6206, 0.8897], ["O", 0.8613, 0.9694, 0.6761], ["O", 0.1926, 0.0337, 0.9175], ["O", 0.5684, 0.2439, 0.909], ["O", 0.0476, 0.1772, 0.7331], ["O", 0.8495, 0.1111, 0.9629], ["Sn", 0.6594, 0.0914, 0.71], ["Sn", 0.2008, 0.602, 0.7934], ["Si", 0.6257, 0.6152, 0.7441], ["Sn", 0.9849, 0.9202, 0.9148], ["Si", 0.5107, 0.8666, 0.8029], ["Sn", 0.827, 0.3225, 0.6503], ["O", 0.8439, 0.179, 0.6246], ["O", 0.0116, 0.996, 0.8746], ["O", 0.9708, 0.003, 0.7765], ["Si", 0.0334, 0.1444, 0.7972], ["O", 0.1695, 0.2034, 0.6715], ["O", 0.6911, 0.3341, 0.9611], ["O", 0.7898, 0.6867, 0.9612], ["Si", 0.4571, 0.9744, 0.6578], ["O", 0.9757, 0.0021, 0.625], ["O", 0.7331, 0.4568, 0.8064], ["O", 0.7977, 0.1709, 0.6787], ["O", 0.4593, 0.3959, 0.8161], ["Si", 0.5951, 0.0803, 0.8454], ["Sn", 0.9187, 0.5958, 0.8216], ["Sn", 0.2176, 0.2635, 0.7113], ["O", 0.3155, 0.5138, 0.7979], ["O", 0.0413, 0.9836, 0.9595], ["Sn", 0.4609, 0.7885, 0.8712], ["O", 0.2018, 0.2366, 0.7952], ["Sn", 0.1231, 0.7835, 0.6585], ["O", 0.7897, 0.1267, 0.7449], ["O", 0.0318, 0.5456, 0.9591], ["O", 0.1402, 0.6199, 0.6727], ["O", 0.5001, 0.4893, 0.6204], ["Sn", 0.3259, 0.3255, 0.6432], ["O", 0.4851, 0.8469, 0.6681], ["O", 0.6039, 0.5224, 0.8734], ["O", 0.6675, 0.8236, 0.623], ["O", 0.7401, 0.0822, 0.8531], ["O", 0.256, 0.453, 0.7135], ["O", 0.9957, 0.3067, 0.8774], ["O", 0.9477, 0.399, 0.7178], ["O", 0.0255, 0.3476, 0.6647], ["Sn", 0.1437, 0.5458, 0.7128], ["O", 0.5236, 0.0141, 0.9647], ["Sn", 0.4556, 0.7949, 0.7411], ["O", 0.6242, 0.8765, 0.7798], ["Sn", 0.8406, 0.8264, 0.6491], ["O", 0.5105, 0.505, 0.9649], ["O", 0.9771, 0.0706, 0.8282], ["Sn", 0.786, 0.9433, 0.7527], ["O", 0.1724, 0.3399, 0.6206], ["O", 0.1215, 0.7718, 0.619], ["O", 0.0308, 0.7444, 0.8548], ["O", 0.3827, 0.2425, 0.721], ["O", 0.2089, 0.875, 0.9616], ["Si", 0.3041, 0.38, 0.8139], ["Sn", 0.9759, 0.2986, 0.7496], ["O", 0.4959, 0.0067, 0.6252], ["Sn", 0.503, 0.7004, 0.6479], ["O", 0.0425, 0.7609, 0.9193], ["Sn", 0.9193, 0.1154, 0.867], ["O", 0.6267, 0.2472, 0.7281], ["O", 0.0981, 0.5752, 0.8961], ["O", 0.7997, 0.2387, 0.9227], ["O", 0.8362, 0.4887, 0.8583], ["O", 0.64, 0.7864, 0.8735], ["O", 0.4942, 0.6409, 0.7424], ["O", 0.3443, 0.5899, 0.8771], ["O", 0.7766, 0.7624, 0.7485], ["O", 0.2176, 0.9832, 0.7521], ["Si", 0.6327, 0.6485, 0.9525], ["O", 0.9105, 0.777, 0.81], ["Sn", 0.6639, 0.4996, 0.6439], ["Sn", 0.1731, 0.6891, 0.9342], ["O", 0.3226, 0.1745, 0.6221], ["O", 0.0648, 0.6856, 0.7888], ["O", 0.0863, 0.5407, 0.8292]]}, "definitions": "The barrier for holes is the channel's valence edge less the insulator's, and that for electrons is the insulator's conduction edge less the channel's. By our own rule, the glass's valence edge passes over one filled level for every 20 anions, which in oxides usually puts it 0.2 to 0.7 eV under the highest, and with nitrogen can put it further. Its conduction edge passes over up to as many empty levels that are spread over fewer than ten atoms.", "run_times": ["r²SCAN and HSE06 on the channel's crystal (4 atoms): 11 s on 16 vCPUs (Intel Xeon).", "melt, quench and vibrations of the glass with PET-MAD, 6 runs (111 atoms): 2,125 to 2,832 s each on 4 vCPUs (AMD EPYC).", "r²SCAN relaxation of the glass in the DFT code, 6 runs (111 atoms): 274 to 1,076 s each on 16 vCPUs (AMD EPYC, Intel Xeon).", "levels of the glass in the DFT code, once with HSE06 and twice with dielectric-dependent PBE0, 6 runs (111 atoms): 330 to 627 s each on 16 vCPUs (AMD EPYC, Intel Xeon).", "melt and quench of the insulator on the channel with PET-MAD, 10 runs (297 atoms): 1,332 to 1,778 s each on 16 vCPUs (AMD EPYC).", "r²SCAN relaxation of the stack in the DFT code, 10 runs (387 atoms): 446 to 1,909 s each on 16 vCPUs (AMD EPYC, Intel Xeon)."]}